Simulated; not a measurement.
{"formula": "SrCaAg2F6", "space_group": "P2_1/c", "property": "refractive index and optical absorption", "method": {"name": "r²SCAN by independent particles, moved to HSE06's gap, without excitons, local fields, phonons or spin–orbit coupling", "program": "dft", "known_error": "In our tests on 54 crystals with direct gaps over 1.2 eV, it missed the refractive index measured below the gap by 3% on average, while Abbe numbers were about a quarter too high, and absorption near the edge was often only half the measured."}, "notes": ["The onsets rest on HSE06's gap, which is too narrow in such halides, and leave out excitons, which lower a real edge and so take back part of that error. In our tests on five, that gap lay from 1.5 eV under the measured edge of absorption to 0.3 above it.", "The remaining notes are on the crystal's structure and ground state.", "r²SCAN puts Cu's and Ag's filled d levels too high, so such a compound's gap is typically 1 to 2 eV too narrow, and can close."], "caution": "Some of these results are doubtful; see the notes after them.", "values": {"refractive_index_at_long_wavelengths": 1.55, "electronic_permittivity": 2.41, "refractive_index_at_589_nm": 1.57, "refractive_index_at_589_nm_by_polarisation": {"perpendicular to the ab plane": 1.56, "along b": 1.57, "along a": 1.57}, "birefringence_at_long_wavelengths": 0.01, "birefringence_at_589_nm": 0.011, "abbe_number": 60, "onset_of_direct_absorption_at_1_per_μm_eV": 4.97, "onset_above_band_gap_eV": 0.81, "onset_of_direct_absorption_at_10_per_μm_eV": 7.01, "direct_absorption_at_589_nm_per_μm": 0, "efficiency_of_an_ideal_solar_cell_0.5_μm_thick_by_direct_absorption_percent": 0.0}, "structure": {"cell": {"a": 5.97, "b": 6.201, "c": 10.456, "beta": 124.26}, "sites": [["Ag", "4e", 0.2695, 0.0609, 0.7504], ["Sr", "2a", 0, 0, 0], ["Ca", "2d", 0.5, 0, 0.5], ["F", "4e", 0.1291, 0.0834, 0.2608], ["F", "4e", 0.262, 0.6778, 0.0709], ["F", "4e", 0.4051, 0.1957, 0.0765]], "relaxed_in": "r²SCAN", "starting_structure": "a calculated one from the Alexandria database"}, "ground_state": {"method": "r²SCAN", "program": "dft", "energy_above_hull_meV_per_atom": 94, "magnetic_order": "none"}, "notes_on_the_results": {"notes": ["Every transition is moved up by 1.49 eV, which makes the least direct gap 4.25 eV, as in HSE06. The band gap in HSE06 is 4.16 eV, and without phonons nothing is absorbed between the two.", "The transition across r²SCAN's least direct gap, at Γ, is weak: its Kane energy 2|p|²/m is 0.02 eV, as a mean over polarisations. The first transition at that point whose mean Kane energy is 1 eV or more lies 2.59 eV higher.", "Direct absorption that is under 1 per μm, but can still matter in a thick piece, begins at the least direct gap of 4.25 eV.", "Some polarisation reaches 1 per μm at 4.84 eV, and at 5.29 eV all of them do, a spread of 0.45 eV. The first polarisation lies along a and the last perpendicular to the ab plane, 89° apart.", "Up to 11 eV, the mean ε₂, smoothed by 0.1 eV, has a peak of 2.6 at 9.8 eV.", "Spin–orbit coupling, which is left out, narrows the band gap by 0.07 eV, and may move the onsets by as much."]}, "run_times": {"this_property": ["HSE06 single point with band energies (20 atoms, 36 k-points, bands at 6 k-points): 27 s on 16 vCPUs (AMD EPYC).", "r²SCAN single point with independent-particle optics (20 atoms, 60 k-points, 186 bands, k·p interpolation between the k-points): 1.9 min on 4 vCPUs (AMD EPYC).", "r²SCAN single point with independent-particle optics (20 atoms, 60 k-points, 1 k-point for the optics, 54 empty bands): 30 s on 4 vCPUs (AMD EPYC).", "Together these used 17 vCPU-minutes."]}}